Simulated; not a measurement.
{"formula": "LiMnP3O9", "space_group": "P2_12_12_1", "property": "piezoelectric response", "method": {"name": "r²SCAN+U (U = 1.7 eV on Mn), from the Berry phases and stresses of strained cells, the Born charges and the vibrations at Γ, at 0 K, with those charges from Berry phases, and with the electronic permittivity in HSE06, in its magnetic order", "program": "dft", "known_error": "In our tests of r²SCAN on three crystals like wurtzite, d₃₃ was 2 to 20% from the measured one, and a soft crystal's coefficients, or those whose electrons' and atoms' parts largely cancel, can be much further off; none of those tests was on a magnet."}, "notes": ["Perturbation theory here doesn't take r²SCAN with spin, so the electronic permittivity, on which k² and g rest in part, is HSE06's. In our tests HSE06's electronic permittivity was 5% below the measured one in MnO, and 7 to 25% below PBEsol+U's in four oxides.", "The coefficients are the independent ones of one domain, in Voigt's notation, with x along a and y in the plane of a and b. e is for a held strain, and d for a free crystal. Both change sign in the inverted crystal.", "The remaining notes are on the crystal's structure and ground state.", "In our tests on oxides of divalent Mn or Ni, the gap in r²SCAN with a U was mostly too narrow, by up to 1.8 eV.", "r²SCAN+U can choose the wrong magnetic order, or give one to a crystal that really has none."], "caution": "The crystal's structure or ground state is in some doubt; see the notes after the results.", "structure": {"cell": {"a": 8.455, "b": 8.672, "c": 8.765}, "sites": [["Li", "4a", 0.1527, 0.1359, 0.3847], ["Mn", "4a", 0.1275, 0.8565, 0.1626], ["P", "4a", 0.0274, 0.3224, 0.6815], ["P", "4a", 0.1906, 0.4767, 0.1889], ["P", "4a", 0.1996, 0.8073, 0.5632], ["O", "4a", 0.0392, 0.773, 0.6557], ["O", "4a", 0.091, 0.6073, 0.1342], ["O", "4a", 0.105, 0.8775, 0.9166], ["O", "4a", 0.1284, 0.3812, 0.3179], ["O", "4a", 0.1284, 0.1958, 0.6193], ["O", "4a", 0.1374, 0.4633, 0.734], ["O", "4a", 0.1571, 0.8624, 0.4082], ["O", "4a", 0.1919, 0.0968, 0.1585], ["O", "4a", 0.2306, 0.3641, 0.0483]], "relaxed_in": "r²SCAN+U (U = 1.7 eV on Mn)", "starting_structure": "a calculated one from the Materials Project"}, "values": {"largest_longitudinal_e_C_per_m2": 0.08, "largest_longitudinal_d_pC_per_N": 1.1, "largest_shear_d_pC_per_N": 2.8, "size_of_hydrostatic_d_pC_per_N": 0.0, "largest_longitudinal_g_mV_m_per_N": 18.2, "largest_thickness_coupling_k2_percent": 0.1, "largest_shear_thickness_coupling_k2_percent": 0.4, "largest_clamped_film_e31f_C_per_m2": 0.11, "largest_harvesting_figure_GPa": 0.24, "e_C_per_m2": {"e14": 0.07, "e25": 0.03, "e36": 0.1}, "d_pC_per_N": {"d14": 2.8, "d25": 0.8, "d36": 2.1}, "elastic_constants_GPa": {"C11": 132, "C12": 59.6, "C13": 50.1, "C22": 141, "C23": 37.6, "C33": 141, "C44": 23.6, "C55": 39.8, "C66": 49.9}}, "ground_state": {"method": "r²SCAN+U", "program": "dft", "energy_above_hull_meV_per_atom": 0, "magnetic_order": "antiferromagnetic", "kind_of_order_is_decided_in_this_method": false}, "notes_on_the_results": {"notes": ["The longitudinal e is largest in size along (x, y, z) = (0.58, 0.58, 0.58), at +0.08 C/m². Of that, −0.19 comes from the electrons with the atoms held, and +0.27 from the atoms' shifts.", "A plate's most nearly longitudinal thickness vibration has a coupling k² of up to 0.1%, with the plate's normal along (x, y, z) = (0.56, 0.56, 0.61). Along it, the static permittivity with the cell held is 6.8, and the stiffness against stretching is 128 GPa. A shear thickness vibration's k² is up to 0.4%, with the normal along (x, y, z) = (0.63, 0.00, 0.77). Its motion is along (x, y, z) = (0.00, 1.00, 0.00), with an e of 0.08 C/m² in size and a stiffness at zero field of 34.1 GPa. The static permittivity along that normal is 6.1.", "In a film that its substrate holds in the plane, the transverse coefficient e₃₁,f, which is the charge on its faces for a stretch in the plane, is up to 0.11 C/m² in size, with the film's normal along (x, y, z) = (0.31, 0.34, 0.89). With that normal, e₃₁,f is −0.11 C/m² for a stretch along (x, y, z) = (−0.66, 0.75, −0.06), against +0.02 for one across that. Of the −0.11, +0.16 comes from the electrons with the atoms held, and −0.27 from the atoms' shifts, to which the vibration at 1252 cm⁻¹ (54% O and 46% P, by kinetic energy) gives −0.16. The harvesting figure e₃₁,f²/ε is up to 0.24 GPa, with the normal along (x, y, z) = (0.27, 0.30, 0.92), where the film's relative permittivity is 6.2.", "In size, the largest longitudinal d is 1.1 pC/N, along (x, y, z) = (0.58, 0.58, 0.58). The largest voltage coefficient g of a plate with electrodes on its faces, which is d over the free crystal's permittivity, both along its normal, is 18.2 mV m/N, along (x, y, z) = (0.59, 0.53, 0.60). The largest shear coefficient of any cut is 2.8 pC/N in size, with the field along a, and the shear in the plane normal to the field. The crystal isn't polar, so an equal pressure on all sides gives no polarisation.", "For comparison, the crystal was relaxed again and calculated wholly in PBEsol, with a U of 3.9 eV on Mn. Its volume there is 0.8% larger. Its gap on the k-mesh is then 4.47 eV. That gives a largest longitudinal e of 0.08 C/m² and d of 1.1 pC/N. That relaxation, and any run in PBEsol with phonons or Berry phases, count in this record's times, but not in its values.", "The remaining notes are on the crystal's structure and ground state.", "Learned potentials relaxed some other structures of this formula and put them higher, and DFT didn't calculate them, so one may still be lower.", "The magnetic order is undecided, since the lowest states are too close to rank with confidence.", "The gap depends on the order: in r²SCAN+U and on the same k-points, another state, with a net moment of 5.0 μB per formula unit, has a gap that is 0.17 eV narrower."]}, "run_times": {"this_property": ["r²SCAN+U finite-difference Γ-point phonons with their ground state (56 atoms, 3×3×3 k-mesh, spin-polarised): 1.8 h on 16 vCPUs (Intel Xeon).", "r²SCAN+U single point with Berry-phase polarisation, 92 runs (56 atoms, 3×3×3 k-mesh, spin-polarised): 27 s to 3.4 min each on 16 vCPUs, summing to 91 min.", "HSE06 single point (56 atoms, 4 k-points, spin-polarised): 64 s on 16 vCPUs (Intel Xeon).", "HSE06 DFPT permittivity and Born charges with their ground state (56 atoms, 4 k-points, further k-points of its own for the field's response, spin-polarised): 6.6 min on 32 vCPUs (AMD EPYC).", "PBEsol+U single point, 2 runs (56 atoms, spin-polarised): 35 s (3×3×3 k-mesh) and 76 s (54 k-points) on 16 vCPUs (Intel Xeon).", "PBEsol+U relaxation (56 atoms, 3×3×3 k-mesh, spin-polarised, 8 steps): 88 s on 16 vCPUs (Intel Xeon).", "PBEsol+U single point with band energies, 2 runs (56 atoms, 54 k-points, spin-polarised): 87 s (bands at 55 k-points) and 97 s (bands at 20 k-points) on 16 vCPUs (Intel Xeon).", "PBEsol+U DFPT Γ-point phonons, permittivity and Born charges with their ground state (56 atoms, 3×3×3 k-mesh, further k-points of its own for the field's response, spin-polarised): 41 min on 16 vCPUs (Intel Xeon).", "PBEsol+U single point with Berry-phase polarisation, 7 runs (56 atoms, 3×3×3 k-mesh, spin-polarised): 24 to 93 s each on 16 vCPUs (Intel Xeon), summing to 5.2 min.", "Together these used 71 vCPU-hours."]}}